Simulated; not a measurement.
{"formula": "AlPO4", "space_group": "P2/c", "property": "Bader charges", "method": {"name": "r²SCAN, with Bader's analysis of the density", "program": "our DFT code", "known_error": "In our tests on over 100 crystals, our DFT code's and VASP's mean charges of an element differed by 0.01 e in the median, and by about 0.3 e at most, in perchlorates, where our DFT code's match a calculation with all the electrons."}, "notes": ["A Bader charge is not an oxidation state: in a salt it's usually smaller, and in an alloy it also counts how the atoms share the space.", "Our own script averages the atoms' charges, and gives any maximum of the density on a bond between two like atoms of a non-metal or metalloid to those atoms.", "The remaining notes are on the crystal's structure and ground state.", "The gap in r²SCAN is typically 20 to 30% too narrow, by our tests."], "structure": {"cell": {"a": 10.88, "b": 4.872, "c": 8.74, "beta": 90.26}, "sites": [["Al", "2e", 0, 0.0372, 0.25], ["Al", "4g", 0.3342, 0.2446, 0.9844], ["P", "2f", 0.5, 0.4623, 0.25], ["P", "4g", 0.1668, 0.2605, 0.5154], ["O", "4g", 0.0689, 0.2374, 0.3904], ["O", "4g", 0.1145, 0.1649, 0.6683], ["O", "4g", 0.205, 0.4395, 0.0307], ["O", "4g", 0.2809, 0.0916, 0.4731], ["O", "4g", 0.3977, 0.3546, 0.8127], ["O", "4g", 0.4473, 0.2777, 0.1247]], "relaxed_in": "r²SCAN", "starting_structure": "a measured one from the Crystallography Open Database"}, "values": {"mean_charges_e": {"Al": 2.6, "P": 3.94, "O": -1.64}, "mean_basin_volumes_Å3": {"Al": 3.5, "P": 2.6, "O": 17.8}}, "ground_state": {"method": "r²SCAN", "program": "our DFT code", "energy_above_hull_meV_per_atom": 0, "magnetic_order": "none"}, "run_times": {"this_property": ["Our DFT code, r²SCAN single point with Bader charges (36 atoms, 96 k-points): 29 s on 16 vCPUs (AMD EPYC)."]}}